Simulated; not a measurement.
{"formula": "SrCaS2", "space_group": "R-3m", "property": "spin–orbit splittings at the band edges", "method": {"name": "r²SCAN with spin–orbit coupling", "program": "dft", "known_error": "In our tests on 11 semiconductors with no atom heavier than tellurium, r²SCAN's split-off energies were typically 5% under the measured ones (in Carrier and Wei, arXiv:cond-mat/0403409), while its gaps are usually too narrow, and its spin splittings have had only one test against measurement (Sakano et al., arXiv:1205.3005)."}, "notes": ["The bands, and so the gap, were made self-consistent with spin–orbit coupling, with no atom moved.", "The crystal has an inversion, which with time reversal keeps every level twofold, so no band's spins are split.", "Coordinates of k are in the reciprocal axes of the conventional cell.", "The remaining notes are on the crystal's structure and ground state.", "The gap in r²SCAN+rVV10 is typically 20 to 30% too narrow, by our tests."], "structure": {"cell": {"a": 4.133, "c": 20.271}, "sites": [["Sr", "3a", 0, 0, 0], ["Ca", "3b", 0, 0, 0.5], ["S", "6c", 0, 0, 0.2455]], "relaxed_in": "r²SCAN+rVV10", "starting_structure": "a calculated one from the Alexandria database"}, "values": {"r²SCAN_gap_without_the_coupling_eV": 2.81, "r²SCAN_gap_with_the_coupling_eV": 2.78, "valence_top_at": "Γ", "conduction_bottom_at": "zone-boundary point k = (0, 0.5, 1)", "valence_split_off_energy_eV": 0.098, "valence_spin_splitting_meV": 0, "valence_spin_splitting_coefficient_α_eV_Å": 0, "conduction_spin_splitting_meV": 0, "conduction_spin_splitting_coefficient_α_eV_Å": 0}, "ground_state": {"method": "r²SCAN+rVV10", "program": "dft", "energy_above_hull_meV_per_atom": 13, "magnetic_order": "none"}, "notes_on_the_results": {"notes": ["Without the coupling, the valence edge at Γ has three levels within 20 meV. With it, the second pair of levels there lies 15 meV lower than the first, and the third 106 meV lower. That fits one threefold level which the crystal field has split, with a split-off energy of 98 meV, though the levels' orbitals weren't examined.", "Without the coupling, the conduction edge isn't a threefold level that lies clear of the other bands, so it gets no split-off energy."]}, "run_times": {"this_property": ["r²SCAN single point, 2 runs (4 atoms): 5 s (108 k-points) and 8 s (392 k-points) on 4 vCPUs (AMD EPYC).", "r²SCAN single point with band energies, 2 runs (4 atoms, 108 k-points): 7 s (bands at 68 k-points) and 7 s (bands at 8 k-points) on 4 vCPUs (AMD EPYC).", "r²SCAN+SOC single point with band energies (4 atoms, 108 k-points, with a search for the band edges over many further k-points): 6 s on 16 vCPUs (AMD EPYC).", "Together these used 3.4 vCPU-minutes."]}}